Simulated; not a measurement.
{"formula": "LaCo2Ga2", "space_group": "P4/nmm", "property": "altermagnetism and spin splitting", "method": {"name": "r²SCAN", "program": "dft", "known_error": "Its classing of a given order agreed with a second analysis for all 137 antiferromagnets in our tests, so it is as sure as the calculated order and structure."}, "notes": ["The remaining notes are on the crystal's structure and ground state.", "r²SCAN puts the magnetic metals Cr, Fe and Co too low in energy beside many of their compounds, so one that has been made can seem unstable, most of all where that element is among its competing phases.", "r²SCAN can give a metal moments that are too large, or that the real one lacks, and can choose the wrong order."], "caution": "The crystal's structure or ground state is in some doubt; see the notes after the results.", "values": {"is_altermagnet": false, "largest_spin_moment_within_a_sphere_μB": 1.56}, "structure": {"origin_choice": 2, "cell": {"a": 4.222, "c": 10.041}, "sites": [["La", "2c", 0.25, 0.25, 0.2388], ["Co", "2a", 0.75, 0.25, 0], ["Co", "2c", 0.25, 0.25, 0.6354], ["Ga", "2b", 0.75, 0.25, 0.5], ["Ga", "2c", 0.25, 0.25, 0.8862]], "relaxed_in": "r²SCAN", "starting_structure": "a calculated one from the Open Quantum Materials Database"}, "ground_state": {"method": "r²SCAN", "program": "dft", "energy_above_hull_meV_per_atom": 199, "magnetic_order": "antiferromagnetic"}, "notes_on_the_results": {"notes": ["In the calculated order, spins are opposed in all of the Co1–Co1 pairs at 2.99 Å and in all of the Co2–Co2 pairs at 4.04 Å. An element's sites are numbered as they come in the structure. The real crystal's pattern can be another.", "It isn't an altermagnet, since an inversion takes one spin's atoms to the other's, which makes the two spins' bands the same at every k-point. None of the orders that were searched is one.", "The remaining notes are on the crystal's structure and ground state.", "Another structure of this formula, one from Alexandria in space group I4/mmm, lies 54 meV per atom below the crystal."]}}